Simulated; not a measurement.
{"formula": "VAu4", "space_group": "I4/m", "property": "lattice thermal conductivity", "of": {"temperature_K": 600}, "method": {"name": "the phonons' Boltzmann equation with three-phonon, four-phonon and isotope scattering but none by electrons or spins, and wave-like tunnelling between branches, on forces from r²SCAN", "program": "The DFT code, phono3py 4.13 and FourPhonon 1.3, with our own scripts for the force constants", "known_error": "In our tests near 300 K, some in PBEsol, crystals that were too anharmonic for this method or had imaginary modes came out at 0.3 to 4 times the measured value."}, "notes": ["The supercells' electrons are smeared by 0.2 eV, which weakens any anomaly that comes from the Fermi surface.", "Wavevectors q are in the reciprocal axes of the conventional cell.", "The values leave out spin–orbit coupling.", "The remaining notes are on the crystal's structure and ground state.", "r²SCAN can give a metal moments that are too large, or that the real one lacks, and can choose the wrong order."], "caution": "Some of these results are doubtful; see the notes after them.", "values": {"conductivity_W_per_m_K": null}, "structure": {"cell": {"a": 6.528, "c": 3.997}, "sites": [["V", "2a", 0, 0, 0], ["Au", "8h", 0.2052, 0.3971, 0]], "relaxed_in": "r²SCAN", "starting_structure": "a calculated one from the Materials Project"}, "ground_state": {"method": "r²SCAN", "program": "dft", "energy_above_hull_meV_per_atom": 17, "magnetic_order": "antiferromagnetic"}, "notes_on_the_results": {"notes": ["The conductivity isn't settled at 600 K, since in displacements as large as thermal motion's the cubic forces are 30.7% of the harmonic ones, and we trust this perturbation theory only up to 30%. The fitted force constants give no imaginary phonon.", "The solution itself came to 1.07 W/(m K), as a mean over directions. That and the figures below may be far off, and count as no values. In our tests, crystals that were too anharmonic mostly came out at 0.4 to 0.9 times their measured conductivities, but CuI at 4 times. The force constants were fitted to the forces in 82 randomly displaced supercells, without the long-range forces of Born charges, which need a gap.", "By direction, the solution came to 1.04 W/(m K) in the plane of a and b, and 1.13 along c.", "The forces are those of its antiferromagnetic order at 0 K. Its spins then have less symmetry than the crystal, so the fit averages the force constants over their domains, and misses the harmonic forces by 1.9%. Heat that the spins carry is left out, and so is their scattering of phonons. In r²SCAN the crystal has no gap, or one of under 0.1 eV. Heat that electrons carry, which is most of a good metal's, is left out, and so is their scattering of phonons. In our test, InAs, InSb and black phosphorus, whose calculated gaps are under 0.1 eV, came within 13% of their measured conductivities. Cu, TiC and θ-TaN came within 15% of the lattice's part in published calculations that have that scattering, but W was 4 times as high. Al was about 2 to 3.5 times as high as published even without it.", "The heat capacity is 2.42 MJ/(m³ K). In displacements as large as classical thermal motion's, the cubic forces are 31% of the harmonic ones. The strongest bonds set that figure, which says little of a loosely held atom. Over all the modes, most of which carry little heat, the phonons' widths are on average 6.5% of their frequencies. Four-phonon collisions make 22% of the scattering of those that carry the heat.", "Half of the heat is carried by phonons below 41 cm⁻¹, and nine tenths below 91, in a spectrum that reaches 193 and whose widest gap runs from 147 to 179. Half is carried by free paths of over 5.3 nm, in modes that hold 1.7% of the heat capacity. Half is carried by phonons that are faster than 1.5 km/s, and half by those that live longer than 3.1 ps. These medians follow whichever modes still carry the heat, so more scattering can raise them.", "By frequency, in steps of 20 cm⁻¹ from zero, the shares of the heat are 19, 29, 23, 12, 10 and 4%, with 2% above 120. By branch, counted from the lowest at each wavevector, the first 6 carry 24, 20, 30, 6, 2 and 5%, and the other 9 together 13%.", "These are the 8 modes with the largest shares of the heat on this mesh of 2,754 wavevectors, each with its number of equivalent wavevectors, its frequency, speed and lifetime, and their joint share: branch 3 at q = (1/9, 0, 0), ×4, 19 cm⁻¹, 3.3 km/s, 28 ps, 4.6%; branch 3 at q = (1/9, 0, 1/17), ×8, 27 cm⁻¹, 3.5 km/s, 13 ps, 3.7%; branch 3 at q = (0, 0, 1/17), ×2, 16 cm⁻¹, 3.2 km/s, 53 ps, 3.4%; branch 3 at q = (1/9, 1/9, 0), ×4, 27 cm⁻¹, 3.2 km/s, 17 ps, 2.2%; branch 3 at q = (1/9, 1/9, 1/17), ×8, 33 cm⁻¹, 3.4 km/s, 8.0 ps, 2.0%; branch 3 at q = (1/9, 0, 2/17), ×8, 39 cm⁻¹, 3.3 km/s, 6.5 ps, 1.3%; branch 2 at q = (1/9, 0, 1/17), ×8, 13 cm⁻¹, 1.7 km/s, 18 ps, 1.2%; branch 1 at q = (1/9, 0, 0), ×4, 9 cm⁻¹, 1.5 km/s, 32 ps, 1.1%. The modes nearest Γ also stand for the longer waves that the mesh misses, so their shares, and those of the lowest frequencies, depend on the mesh. The four-phonon rates are sampled at random, so the lifetime and share of a mode that is scattered mostly that way can be far off.", "It would be 27% higher without four-phonon scattering, the same with one isotope of each element, and the same by relaxation times. Tunnelling between modes gives 15% of it, or 0.16 W/(m K), which is left out of the shares of the heat above. Tunnelling isn't calculated again for any figure in grains, with one isotope or without four-phonon scattering. Our own correction for the longest sound waves, which phono3py's mesh samples poorly, gives 8% of the conductivity. In grains of 100 nm, whose walls scatter every phonon, it is 0.94 W/(m K), or 88% as much.", "At 600 K its phonons are strongly damped. Heat then also shifts their frequencies, which is left out, and can change the value by a third or more.", "A separate calculation of its harmonic spectrum, by frozen waves, found no imaginary mode at its own wavevectors.", "The remaining notes are on the crystal's structure and ground state.", "In its magnetic order, a distortion strains the crystal by up to 0.4%, which is averaged out in the structure that is given."]}, "run_times": {"this_property": ["Drawing of randomly displaced supercells: 1 s on 4 vCPUs (AMD EPYC).", "r²SCAN single point, 86 runs (spin-polarised): from 3.3 min (30 atoms, 45 k-points) to 61 min (50 atoms, 60 k-points) on 16 vCPUs, summing to 18 h.", "phono3py and FourPhonon, phonon Boltzmann transport with three-phonon scattering and randomly sampled four-phonon processes, after a fit of force constants to given forces (5 atoms, 2,754 three-phonon q-points): 4.5 min on 16 vCPUs (Intel Xeon).", "Together these used 297 vCPU-hours."]}}